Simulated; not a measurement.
{"formula": "SnSe", "space_group": "Cmcm", "property": "core-level binding energy in X-ray photoemission", "of": {"line": "Se 3d5/2"}, "method": {"name": "HSE06 without the valence electrons' spin–orbit coupling, with a core electron taken out of one atom in a supercell of 48 atoms, and the valence electrons relaxed (ΔSCF)", "program": "dft", "known_error": "In our tests without moments, this calculation in HSE06 put 15 measured lines of elements past Ti too low by 0.4 to 2.8 eV, so only differences between one element's crystals should be set against measurements."}, "notes": ["The hole leaves the supercell charged. The DFT code adds 0.09 eV for its periodic images, with the electrons' permittivity of 13.9 to 27.5 that it gives in r²SCAN.", "Counted from the valence band's top, an energy tells as much of that top as of the atom's charge, and a spectrum that is counted from the Fermi level would lie higher.", "The energies are the calculation's own, with no measured line to set their scale. In the supercell, the DFT code's search for a lower state of the electrons was off. Satellites, vibrations and surfaces are left out.", "The remaining notes are on the crystal's structure and ground state.", "A real form can lie above another if it is made at high pressure or temperature. DFT can also misrank two forms, as r²SCAN puts rutile above anatase, and hcp Co above bcc."], "caution": "The crystal's structure or ground state is in some doubt; see the notes after the results.", "values": {"binding_energy_from_the_valence_band_top_eV": 52.88, "counted_from": "the valence band's top"}, "structure": {"cell": {"a": 4.249, "b": 11.787, "c": 4.224}, "sites": [["Sn", "4c", 0, 0.1252, 0.25], ["Se", "4c", 0, 0.3547, 0.25]], "relaxed_in": "r²SCAN+rVV10", "starting_structure": "a calculated one from the Materials Project"}, "ground_state": {"method": "r²SCAN+rVV10", "program": "dft", "energy_above_hull_meV_per_atom": 20, "magnetic_order": "none"}, "notes_on_the_results": {"notes": ["The same calculation in plain r²SCAN gives 54.02 eV. Part of that difference is the core's own, and alike in all of the element's crystals.", "The energies include +0.34 eV, by which a finer search of the k-points moves their zero in the ground state's own functional.", "The remaining notes are on the crystal's structure and ground state.", "The crystal lies 20 meV per atom above another structure of this formula, one from the Materials Project in space group Pnma.", "In r²SCAN+rVV10, a gap as narrow as this crystal's is often half the real one, or less."]}, "run_times": {"this_property": ["HSE06 single point (4 atoms, 96 k-points): 7 s on 16 vCPUs (AMD EPYC).", "r²SCAN DFPT permittivity and Born charges with their ground state (4 atoms, 288 k-points, further k-points of its own for the field's response): 34 s on 16 vCPUs (AMD EPYC).", "pydefect, image-charge correction: 1 s on 4 vCPUs (AMD EPYC).", "HSE06 ΔSCF core-level binding energy from a ground state and a spin-polarised core-hole run (48 atoms, 8 k-points): 27 min on 32 vCPUs (Intel Xeon).", "r²SCAN+rVV10 single point (4 atoms, 96 k-points): 4 s on 4 vCPUs (AMD EPYC).", "r²SCAN single point (4 atoms, 96 k-points): 3 s on 4 vCPUs (AMD EPYC).", "r²SCAN ΔSCF core-level binding energy from a ground state and a spin-polarised core-hole run (48 atoms, 8 k-points): 69 s on 16 vCPUs (AMD EPYC).", "Together these used 15 vCPU-hours."]}}